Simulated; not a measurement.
{"formula": "La13Zn2", "space_group": "P-1", "property": "plasma frequency and Fermi velocity", "method": {"name": "r²SCAN", "program": "The DFT code and BoltzTraP2 26.3.1", "known_error": "In our tests on 28 metals, its plasma frequencies missed the measured ones by 13% in the median and were mostly too high, most of all in the magnets Fe and FeSn, at 1.7 and 2.6 times the measured."}, "notes": ["BoltzTraP2 interpolated the bands from 4700 irreducible k-points. The sums over the Fermi surface are at 300 K, without spin–orbit coupling. The plasma frequency is Drude's, unscreened. All electrons are taken to have one mean free path λ, which isn't calculated. Correlations that make electrons heavier are left out.", "These are the figures of the magnetic order that is given, and can change much with that order."], "caution": "The crystal's structure or ground state is in some doubt; see the notes after the results.", "structure": {"cell": {"a": 6.684, "b": 8.783, "c": 9.796, "alpha": 68.96, "beta": 77.51, "gamma": 81.58}, "sites": [["La", "1a", 0, 0, 0], ["La", "2i", 0.049, 0.4273, 0.6953], ["La", "2i", 0.208, 0.172, 0.2413], ["La", "2i", 0.2499, 0.5961, 0.9469], ["La", "2i", 0.2707, 0.9829, 0.6432], ["La", "2i", 0.4724, 0.3611, 0.4221], ["La", "2i", 0.4695, 0.7876, 0.161], ["Zn", "2i", 0.1184, 0.7905, 0.451]], "relaxed_in": "r²SCAN", "starting_structure": "a calculated one from the Alexandria database"}, "values": {"plasma_frequency_eV": 1.61, "rms_fermi_velocity_1e5_m_per_s": 1.7, "resistivity_times_mean_free_path_1e-16_ohm_m2": 34.9, "lowest_plasma_frequency_eV": 1.41, "highest_plasma_frequency_eV": 1.78, "resistivity_times_mean_free_path_along_best_axis_1e-16_ohm_m2": 29.3, "resistivity_times_mean_free_path_along_worst_axis_1e-16_ohm_m2": 42.5}, "ground_state": {"method": "r²SCAN", "program": "dft", "energy_above_hull_meV_per_atom": 19, "magnetic_order": "antiferromagnetic"}, "notes_on_the_results": {"notes": ["The plasma frequency is 1.78 eV at 16° from b, 1.61 at 22° from [1−11] and 1.41 at 17° from [11−1], with a root mean square of 1.61. On their own k-mesh, these sums have 1.19 states per eV and atom at the Fermi level.", "The resistivity times λ is 29.3 × 10⁻¹⁶ Ω m² at 14° from b, 35.5 at 26° from [1−11] and 42.5 at 19° from [11−1], with a harmonic mean of 34.9.", "The remaining notes are on the crystal's structure and ground state.", "Only some starts reach its moments, and DFT often gives such a metal moments that the real one lacks, so this one's may not be real."]}, "run_times": {"this_property": ["r²SCAN single point with band energies, 17 runs (15 atoms, 180 k-points, spin-polarised): from 6.5 min (bands at 86 k-points) to 16 min (bands at 568 k-points) on 16 vCPUs, summing to 2.8 h.", "BoltzTraP2, band interpolation and Boltzmann transport, 4 runs (15 atoms, 26 bands): from 4 s (86 irreducible k-points) to 15 s (1,651 irreducible k-points) on 4 vCPUs (Intel Xeon), summing to 29 s.", "BoltzTraP2, band interpolation and Boltzmann transport (15 atoms, 26 bands, 4,700 irreducible k-points): 59 s on 32 vCPUs (AMD EPYC).", "Together these used 45 vCPU-hours."]}}